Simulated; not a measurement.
{"formula": "KLiPbS2", "space_group": "C2/m", "property": "band gap under pressure", "method": {"name": "r²SCAN+rVV10, from cells of slightly less and more volume with the shape and atoms relaxed, at 0 K", "program": "dft", "known_error": "In our tests of r²SCAN on nine mostly stiff crystals without moments, the gap's dE/d ln V was on average 1.0 eV from the measured one and its dE/dP 7 meV per GPa, though a soft crystal's error per GPa can be many times that."}, "notes": ["Its molecules, chains or layers are only weakly bound to one another, so the modulus, and any slope per GPa, is rough.", "The slopes leave out spin–orbit coupling, which can change them.", "The remaining notes are on the crystal's structure and ground state.", "The gap in r²SCAN+rVV10 is typically 20 to 30% too narrow, by our tests.", "With spin–orbit coupling a gap in r²SCAN+rVV10 is usually too narrow, so it needn't be nearer the real one than the gap without."], "caution": "Some of these results are doubtful; see the notes after them.", "structure": {"cell": {"a": 14.752, "b": 4.152, "c": 8.552, "beta": 96.7}, "sites": [["K", "4i", 0.189, 0, 0.3005], ["Li", "4i", 0.1928, 0, 0.923], ["Pb", "4i", 0.4593, 0, 0.2563], ["S", "4i", 0.1415, 0, 0.6429], ["S", "4i", 0.3608, 0, 0.9778]], "relaxed_in": "r²SCAN+rVV10", "starting_structure": "a calculated one from the Alexandria database"}, "values": {"gap_slope_with_pressure_meV_per_GPa": null, "gap_slope_with_log_volume_eV": null, "least_direct_gap_slope_with_log_volume_eV": -1.0, "hydrostatic_bulk_modulus_GPa": 15.2}, "ground_state": {"method": "r²SCAN+rVV10", "program": "dft", "energy_above_hull_meV_per_atom": 41, "band_gap_eV": 2.11, "band_gap_with_spin_orbit_eV": 1.98, "magnetic_order": "none"}, "notes_on_the_results": {"notes": ["With 2% less and more volume (steps of 0.02 in ln V), and the shape and atoms relaxed, the pressure changes by +0.33 and −0.28 GPa, which is a bulk modulus of 15.2 GPa. Each 1% of volume changes a by 0.45%, b by 0.14% and c by 0.34%, and the angles too.", "The r²SCAN+rVV10 gap changes by −7 meV when squeezed and by −5 meV when stretched. Those make no single slope, as the top of the valence bands moves to another k-point when stretched. The squeezed side alone gives a dE/d ln V of 0.33 eV and the stretched side −0.23, and neither counts as a result.", "The least direct gap changes by +23 meV when squeezed and by −17 meV when stretched, so its dE/d ln V is −1.00 eV and its dE/dP is 65.6 meV per GPa.", "In this method a strain lowers the structure's energy, so it is mechanically unstable, and these results are for it with its symmetry kept.", "A slope of under 1 eV in the volume is within the method's error, so even its sign is unsure."]}, "run_times": {"this_property": ["r²SCAN+rVV10 relaxation in a fixed cell, 7 runs (10 atoms, 162 k-points): from 6 s (1 step) to 28 s (6 steps) on 16 vCPUs (Intel Xeon), summing to 2.1 min.", "r²SCAN+rVV10 single point with band energies, 3 runs (10 atoms, 48 k-points, bands at 31 k-points): 11 s each on 4 vCPUs (Intel Xeon), summing to 33 s.", "Together these used 35 vCPU-minutes."]}}